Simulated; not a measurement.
{"material": "amorphous SiO₂/largely crystalline HfO₂ with an oxide layer of 75% Sn and 25% Sr", "family": "dipole layers between amorphous silica and largely crystalline hafnia", "design": {"dopant": "Sr", "codopant": "Sn", "share": 75}, "added_cations_1e14_per_cm2": {"Sn": 5.44, "Sr": 1.81}, "method": "Learned potentials made this structure. NEP89 quenched the two films, and PET-MAD relaxed them, and then, with every mass set to 25 u, melted the middle of the stack at 5000 K, held it at 3200 K for 4.5 ps, cooled it to 1400 K in 9 ps and then to 100 K, and relaxed it. r²SCAN at 500 eV (PAW, Γ point, dipole correction) then relaxed it for up to 12 steps, towards 0.12 eV/Å. Atoms tagged 0 stayed where the potentials put them, and those tagged 2 moved as one body. The undoped stacks' and crystalline oxides' values were calculated beforehand in the DFT code, with the same PAW files. A threshold shift is the vacuum step of a blank, which is the same stack with a layer of HfO₂, less this stack's.", "check_against_measurements": "This method missed its check: for six elements, differences between mean shifts were 0.32 V off, where 0.25 was allowed and predicting no change gives 0.44. That supports a large change's direction, and not its size. The other quantities are unchecked. No measured shift was compared for Sn. Measured with Sr alone, in other stacks: the most negative of five caps of unknown dose (Kirsch et al., Applied Physics Letters, 2008), whose shifts were 0.25 to 0.6 V in size (Sivasubramani et al., VLSI Symposium 2007).", "limits": "There is no silicon channel, gate metal or fixed charge, and the layer was put at the interface by hand. The potentials have no explicit long-range electrostatics. PET-MAD's energies favour large dipoles more than r²SCAN's do, so it probably exaggerates differences between layers. The slab's free faces can set its gap. The melt's height is fixed by an assumed volume for each oxide, which the added thickness mostly repeats.", "note": "This is one small glass. Its step scatters from glass to glass by 0.6 to 1.2 V, depending on the layer, so only the mean of many is a prediction. A state's shares are as the DFT code divides it among the atoms, and another division would give other shares.", "zero_of_the_shifts": "The blank only adds HfO₂ to HfO₂, which should shift nothing, yet its vacuum step lies 0.26 ± 0.05 V from that of the stack with no layer, for an unknown cause. So the zero of these shifts is unsure by about that much, and those from the blank were mostly more negative than the measured ones.", "threshold_shift_of_all_cells_V": {"mean": -0.288, "standard_error": 0.073, "cells": 123, "mean_from_the_stack_with_no_layer": -0.022}, "r2SCAN": {"vacuum_step_hafnia_less_silica_eV": -0.222, "slab_gap_eV": 2.458, "highest_filled_state_shares": {"Si": 0.0, "O": 0.95, "Hf": 0.05, "Sr": 0.0, "Sn": 0.0}, "lowest_empty_state_shares": {"Si": 0.03, "O": 0.6, "Hf": 0.03, "Sr": 0.02, "Sn": 0.32}, "threshold_shift_V": -1.394, "largest_force_left_eV_per_angstrom": 0.098, "dopants": {"Sn": {"effective_coordination_number": 4.93, "oxygen_bond_angstrom": 2.03, "share_of_its_oxygens_on_Si": 0.28, "share_of_its_oxygens_on_Hf": 0.6}, "Sr": {"effective_coordination_number": 4.59, "oxygen_bond_angstrom": 2.542, "share_of_its_oxygens_on_Si": 0.12, "share_of_its_oxygens_on_Hf": 0.62}}, "Si_O_Si_bridges": 43, "oxygens_on_one_Si": 10, "O_O_bonds": 0}, "structure_from_the_learned_potentials": {"cell_angstrom": [10.5, 10.5, 29.0], "elements": "Si O Si O O O O O O Si O O O O Si Si O Si O Si O O O O Si O Si Si O O Si O O Si Si Si O O O Si O Si O O O Si Si Si Si O O O O O O O O O O O Si Si O O Si O O Si O O O O Hf O O O O O O O O O O O Hf Hf Hf O Hf O O O O O Hf Hf O O Hf O Hf O O O Hf O O O O Hf Hf O O Hf O O O O Hf Hf O O Hf Hf O O Hf O O Hf O O O Hf Hf O O O Hf O Hf O Hf O O O O O O O O Sr Sn Sn Sn O O O O O Sn Sr Sn Sn O O", "tags": "1110101011001010111000011000011000001001101011011110011011100010000111001111212221121112122211122121222212112221222121112112111221111221122122221111111111111111111111", "positions_angstrom": [[7.394, 2.526, 13.426], [9.925, 1.231, 10.121], [4.066, 9.671, 11.81], [9.895, 1.526, 6.155], [6.154, 3.378, 12.785], [2.95, 8.216, 5.433], [3.792, 0.79, 11.795], [3.954, 6.67, 8.858], [8.234, 1.77, 12.196], [9.162, 3.465, 15.579], [7.539, 0.433, 5.387], [5.524, 9.154, 5.358], [1.349, 7.565, 11.805], [8.316, 4.594, 7.799], [6.741, 8.991, 10.697], [4.426, 3.384, 8.681], [1.092, 5.202, 12.868], [7.305, 4.378, 9.029], [1.854, 1.892, 10.472], [0.412, 2.685, 6.698], [1.203, 8.597, 7.344], [1.874, 0.763, 8.322], [1.94, 2.366, 6.282], [7.285, 5.709, 9.96], [8.142, 6.417, 11.152], [10.326, 4.081, 6.133], [7.068, 9.426, 5.828], [8.041, 10.284, 8.428], [0.317, 2.795, 8.327], [5.92, 8.148, 9.602], [1.018, 3.657, 12.46], [9.375, 7.399, 7.378], [2.1, 6.208, 6.927], [9.219, 7.242, 5.761], [4.06, 9.236, 6.088], [2.875, 1.327, 7.132], [0.826, 2.753, 13.804], [3.12, 4.274, 8.352], [8.546, 5.795, 5.436], [9.058, 2.411, 10.92], [5.715, 9.479, 11.863], [1.636, 7.568, 6.154], [7.947, 8.046, 11.208], [5.764, 4.244, 8.328], [7.968, 3.204, 9.988], [3.26, 2.194, 11.19], [8.265, 1.59, 6.264], [4.392, 8.213, 9.106], [0.587, 6.899, 10.536], [4.38, 2.883, 10.234], [7.49, 10.22, 9.937], [0.289, 7.352, 5.228], [3.415, 0.221, 6.089], [9.718, 6.133, 10.949], [3.624, 9.013, 10.339], [9.588, 9.929, 8.092], [1.553, 7.574, 14.708], [2.666, 3.334, 12.205], [9.847, 2.056, 15.927], [7.849, 1.303, 7.842], [10.303, 8.498, 8.142], [2.657, 5.803, 8.402], [1.508, 5.98, 9.56], [7.112, 9.356, 7.46], [8.732, 4.411, 6.255], [4.313, 8.902, 7.639], [8.168, 8.371, 5.227], [0.827, 1.597, 9.29], [8.527, 3.504, 14.081], [0.07, 8.189, 9.687], [4.19, 2.051, 7.778], [7.878, 3.098, 5.762], [0.854, 0.992, 16.716], [4.533, 5.806, 20.141], [7.898, 3.674, 16.567], [2.976, 5.715, 17.842], [0.853, 4.244, 23.772], [2.638, 0.81, 17.887], [4.354, 4.244, 23.772], [0.854, 9.493, 23.773], [9.606, 1.835, 21.763], [1.01, 5.898, 19.956], [0.556, 8.467, 19.645], [7.854, 9.492, 23.772], [6.149, 1.72, 19.66], [4.476, 5.759, 16.203], [5.92, 7.321, 19.587], [4.355, 9.493, 23.772], [2.253, 7.46, 19.178], [6.105, 9.81, 21.953], [6.103, 1.837, 21.763], [9.605, 9.81, 21.952], [2.246, 3.561, 19.159], [1.464, 10.341, 15.223], [9.617, 6.889, 19.442], [2.604, 8.342, 23.343], [4.351, 7.052, 23.71], [5.78, 5.972, 17.901], [9.605, 3.093, 23.345], [4.372, 0.399, 20.012], [4.355, 5.678, 22.242], [7.856, 4.243, 23.773], [7.857, 7.051, 23.713], [4.356, 1.803, 23.72], [9.634, 10.09, 19.569], [2.604, 4.562, 21.954], [4.037, 8.272, 19.646], [9.625, 4.659, 18.671], [9.605, 4.557, 21.95], [6.105, 3.092, 23.346], [9.605, 8.342, 23.344], [8.441, 8.496, 19.515], [0.854, 7.051, 23.717], [4.356, 0.431, 22.247], [2.599, 7.088, 21.759], [6.015, 8.757, 18.155], [0.855, 1.802, 23.718], [1.576, 3.082, 16.734], [5.238, 1.772, 15.929], [2.617, 1.682, 19.713], [2.606, 1.84, 21.765], [4.551, 10.245, 16.007], [1.027, 4.682, 18.045], [2.604, 3.094, 23.347], [0.873, 0.675, 20.145], [7.874, 0.664, 20.071], [4.355, 4.317, 18.843], [6.106, 4.56, 21.955], [6.105, 7.086, 21.761], [7.69, 4.885, 18.088], [7.71, 6.016, 19.968], [6.461, 3.579, 19.011], [4.375, 2.788, 20.042], [7.856, 0.428, 22.245], [0.854, 5.68, 22.243], [3.098, 5.15, 14.782], [4.615, 3.662, 16.805], [7.855, 1.801, 23.715], [0.856, 0.43, 22.246], [6.088, 5.58, 15.047], [7.857, 5.677, 22.243], [9.608, 7.085, 21.761], [6.104, 8.343, 23.343], [2.606, 9.814, 21.956], [6.738, 1.594, 14.598], [10.275, 3.378, 11.457], [8.472, 6.706, 17.309], [7.592, 5.92, 12.569], [0.597, 6.754, 17.645], [9.178, 8.132, 14.834], [10.053, 10.47, 17.713], [0.197, 9.285, 13.343], [2.338, 3.338, 14.929], [5.847, 5.279, 13.135], [4.316, 9.86, 18.151], [4.393, 7.577, 15.428], [4.274, 6.181, 12.364], [2.76, 8.652, 17.443], [3.714, 2.018, 14.741], [3.297, 9.014, 13.105], [3.009, 9.021, 15.378], [6.874, 8.243, 15.964], [10.051, 6.818, 15.942], [2.508, 6.575, 13.202], [10.228, 4.779, 15.823], [5.643, 1.083, 17.82]]}, "structure_after_r2SCAN": {"cell_angstrom": [10.5, 10.5, 29.0], "elements": "Si O Si O O O O O O Si O O O O Si Si O Si O Si O O O O Si O Si Si O O Si O O Si Si Si O O O Si O Si O O O Si Si Si Si O O O O O O O O O O O Si Si O O Si O O Si O O O O Hf O O O O O O O O O O O Hf Hf Hf O Hf O O O O O Hf Hf O O Hf O Hf O O O Hf O O O O Hf Hf O O Hf O O O O Hf Hf O O Hf Hf O O Hf O O Hf O O O Hf Hf O O O Hf O Hf O Hf O O O O O O O O Sr Sn Sn Sn O O O O O Sn Sr Sn Sn O O", "tags": "1110101011001010111000011000011000001001101011011110011011100010000111001111212221121112122211122121222212112221222121112112111221111221122122221111111111111111111111", "positions_angstrom": [[7.468, 2.453, 13.333], [9.939, 1.198, 10.07], [4.096, 9.64, 11.789], [9.895, 1.526, 6.155], [6.236, 3.323, 12.7], [2.95, 8.216, 5.433], [3.812, 0.753, 11.752], [3.954, 6.67, 8.858], [8.253, 1.693, 12.086], [9.372, 3.29, 15.412], [7.539, 0.433, 5.387], [5.524, 9.154, 5.358], [1.435, 7.488, 11.763], [8.316, 4.594, 7.799], [6.757, 8.972, 10.676], [4.426, 3.384, 8.681], [1.103, 5.147, 12.775], [7.303, 4.37, 9.022], [1.865, 1.873, 10.474], [0.412, 2.685, 6.698], [1.203, 8.597, 7.344], [1.874, 0.763, 8.322], [1.94, 2.366, 6.282], [7.289, 5.695, 9.954], [8.162, 6.404, 11.132], [10.326, 4.081, 6.133], [7.068, 9.426, 5.828], [8.041, 10.284, 8.428], [0.317, 2.795, 8.327], [5.939, 8.138, 9.576], [1.044, 3.603, 12.372], [9.375, 7.399, 7.378], [2.1, 6.208, 6.927], [9.219, 7.242, 5.761], [4.06, 9.236, 6.088], [2.875, 1.327, 7.132], [0.906, 2.63, 13.662], [3.12, 4.274, 8.352], [8.546, 5.795, 5.436], [9.072, 2.381, 10.854], [5.74, 9.454, 11.845], [1.636, 7.568, 6.154], [7.962, 8.029, 11.178], [5.764, 4.244, 8.328], [7.972, 3.186, 9.951], [3.297, 2.161, 11.166], [8.265, 1.59, 6.264], [4.408, 8.204, 9.097], [0.606, 6.873, 10.52], [4.413, 2.856, 10.216], [7.499, 10.215, 9.934], [0.289, 7.352, 5.228], [3.415, 0.221, 6.089], [9.732, 6.121, 10.923], [3.643, 9.004, 10.317], [9.588, 9.929, 8.092], [1.672, 7.404, 14.651], [2.728, 3.337, 12.147], [10.054, 1.87, 15.744], [7.849, 1.303, 7.842], [10.303, 8.498, 8.142], [2.657, 5.803, 8.402], [1.493, 5.942, 9.53], [7.112, 9.356, 7.46], [8.732, 4.411, 6.255], [4.313, 8.902, 7.639], [8.168, 8.371, 5.227], [0.839, 1.597, 9.284], [8.66, 3.381, 13.944], [0.094, 8.178, 9.682], [4.19, 2.051, 7.778], [7.878, 3.098, 5.762], [1.038, 0.821, 16.618], [4.762, 5.625, 19.967], [8.13, 3.474, 16.426], [3.189, 5.55, 17.724], [1.105, 4.043, 23.592], [2.879, 0.651, 17.698], [4.606, 4.043, 23.592], [1.106, 9.292, 23.593], [9.858, 1.634, 21.583], [1.256, 5.694, 19.807], [0.804, 8.272, 19.501], [8.106, 9.291, 23.592], [6.399, 1.528, 19.486], [4.598, 5.595, 16.1], [6.182, 7.126, 19.418], [4.607, 9.292, 23.592], [2.515, 7.261, 19.109], [6.357, 9.609, 21.773], [6.355, 1.636, 21.583], [9.857, 9.609, 21.772], [2.479, 3.366, 19.01], [1.623, 10.17, 15.139], [9.855, 6.698, 19.3], [2.855, 8.141, 23.163], [4.603, 6.852, 23.53], [5.989, 5.778, 17.732], [9.857, 2.892, 23.165], [4.62, 0.208, 19.84], [4.607, 5.477, 22.062], [8.108, 4.042, 23.593], [8.109, 6.85, 23.533], [4.608, 1.602, 23.54], [9.87, 9.895, 19.415], [2.856, 4.361, 21.774], [4.308, 8.086, 19.504], [9.849, 4.484, 18.518], [9.857, 4.356, 21.77], [6.357, 2.892, 23.166], [9.857, 8.141, 23.164], [8.675, 8.291, 19.346], [1.106, 6.85, 23.537], [4.608, 0.23, 22.067], [2.851, 6.887, 21.579], [6.243, 8.547, 17.962], [1.107, 1.601, 23.538], [1.75, 2.91, 16.611], [5.335, 1.586, 15.797], [2.861, 1.495, 19.543], [2.858, 1.639, 21.585], [4.726, 10.048, 15.848], [1.252, 4.509, 17.918], [2.856, 2.894, 23.167], [1.118, 0.485, 19.948], [8.115, 0.465, 19.889], [4.596, 4.113, 18.698], [6.358, 4.359, 21.775], [6.357, 6.885, 21.581], [7.92, 4.703, 17.917], [7.94, 5.817, 19.795], [6.691, 3.381, 18.83], [4.625, 2.591, 19.884], [8.108, 0.227, 22.065], [1.106, 5.479, 22.063], [3.231, 4.958, 14.641], [4.764, 3.478, 16.64], [8.107, 1.6, 23.535], [1.108, 0.229, 22.066], [6.246, 5.44, 14.973], [8.109, 5.476, 22.063], [9.86, 6.884, 21.581], [6.356, 8.142, 23.163], [2.858, 9.613, 21.776], [6.829, 1.49, 14.471], [10.29, 3.356, 11.37], [8.675, 6.503, 17.121], [7.623, 5.909, 12.548], [0.805, 6.562, 17.492], [9.359, 7.929, 14.685], [10.222, 10.261, 17.544], [0.335, 9.196, 13.294], [2.452, 3.148, 14.785], [5.892, 5.204, 13.078], [4.561, 9.659, 18.009], [4.486, 7.36, 15.199], [4.343, 6.1, 12.263], [2.996, 8.458, 17.336], [3.81, 1.82, 14.583], [3.346, 8.958, 13.061], [3.163, 8.857, 15.286], [7.071, 7.985, 15.775], [10.264, 6.631, 15.788], [2.589, 6.427, 13.138], [10.438, 4.598, 15.62], [5.852, 0.887, 17.65]]}, "run_times": ["melt and quench of 2 cells with the learned potential PET-MAD, 64 runs (166 atoms): 2,169 to 5,450 s each on 4 vCPUs (AMD EPYC, Intel Xeon).", "r²SCAN relaxation, 127 runs (166 atoms): 110 to 1,096 s each on 16 vCPUs (AMD EPYC, Intel Xeon).", "HSE06 single point, 4 runs (166 atoms): 696 to 1,161 s each on 16 vCPUs (Intel Xeon)."]}